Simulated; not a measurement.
{"formula": "HoMnO3", "space_group": "P6_3cm", "property": "the elastic constants, and the bulk, shear and Young's moduli, in a hybrid", "method": {"name": "small strains in a hybrid, starting from the crystal as relaxed in B3LYP", "program": "dft", "run_in": "B3LYP", "as_run": ["The DFT code strained the relaxed crystal in B3LYP. Its stresses aren't corrected for its coarse k-mesh, since we make no such correction for a magnetic insulator."], "in_general": "The crystal is strained slightly along each independent direction, in the hybrid that relaxed it and its own magnetic order. Each cell's atoms are relaxed on a coarse k-mesh, and r²SCAN's change of stress on a fine one corrects for that, except in a magnetic or correlated insulator, or where a strain nearly closes r²SCAN's gap. The moduli are Hill's means at 0 K. The DFT code relaxes the crystal and each strained cell's atoms, and gives the stresses. Our own scripts combine them and fit the constants.", "caveats": ["Our PAW files hold the 4f electrons of Ho in the core, as those of a trivalent ion, so its 4f moments and levels are left out unless a method treats that shell by name."]}, "notes": ["The DFT code strained the relaxed crystal in B3LYP. Its stresses aren't corrected for its coarse k-mesh, since we make no such correction for a magnetic insulator."], "structure": {"cell": {"a": 6.156, "c": 11.45}, "sites": [["Ho", "2a", 0, 0, 0], ["Ho", "4b", "1/3", "2/3", 0.0442], ["Mn", "6c", 0.3338, 0, 0.2752], ["O", "2a", 0, 0, 0.2991], ["O", "4b", "1/3", "2/3", 0.2552], ["O", "6c", 0.307, 0, 0.112], ["O", "6c", 0.3593, 0, 0.4379]], "relaxed_in": "B3LYP", "starting_structure": "a measured one from the Crystallography Open Database"}, "values": {"bulk_modulus_in_GPa": 165, "shear_modulus_in_GPa": 82, "Young's_modulus_in_GPa": 210}, "notes_on_the_results": {"notes": ["Elastic constants in GPa (atoms relaxed under strains of about 1%, x along a and y in the plane of a and b, averaged over magnetic domains): C₁₁ = 233, C₁₂ = 106, C₁₃ = 126, C₃₃ = 330, C₄₄ = 105.", "A polycrystal, by Hill's mean: bulk modulus 165 GPa, shear modulus 81.6 GPa, Young's modulus 210 GPa, Poisson's ratio 0.29."], "on_the_method": {"caveats": ["Its ground state is ferrimagnetic by opposed spins, unequal in size or number, on sites that are all alike in the starting structure."]}}, "run_times": {"this_calculation": ["B3LYP relaxation in a fixed cell for the elastic constants, 7 runs (30 atoms, 24 k-points, spin-polarised): from 32 min (4 steps) to 87 min (11 steps) on 16 vCPUs, summing to 7.1 h."]}}